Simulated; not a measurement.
{"formula": "Cs2SnI6", "space_group": "Fm-3m", "property": "Seebeck coefficient against doping and temperature", "of": {"carriers": "electrons"}, "method": {"name": "Boltzmann equation at a constant relaxation time, on r²SCAN's bands with spin–orbit coupling and without rVV10", "program": "The DFT code and BoltzTraP2 26.3.1", "known_error": "In our tests on 18 doped crystals with gaps under 1 eV in r²SCAN, it missed 76 measured coefficients by 24 μV/K in the median, and nine in ten by under 100."}, "notes": ["BoltzTraP2 interpolated the bands from 31 k-points that symmetry leaves distinct, and misses further points near the edges by about 1 meV.", "The undoped values hang on the gap, and the coefficient above all on the assumption that electrons and holes have the same relaxation time.", "Each mass is that of one parabolic band with as many electrons and the same conductivity or Seebeck coefficient. Those are of the electrons alone, and count the undoped crystal's own among them.", "While one sign of carrier conducts, the coefficient depends on how the relaxation time changes with energy, and not on its length. The second set of values has scattering in proportion to the density of states, which in doped crystals missed measurements by more, nearly always falling short, and sometimes had the wrong sign.", "The highest power factor is sought among the dopings of 10¹⁷ to 10²¹ per cm³ that give the coefficient the carriers' own sign, and leave the Fermi level within 0.5 eV of the gap.", "Doping only moves the Fermi level in the static crystal's bands, which is crude at 10²¹ per cm³. Phonon drag and polarons are left out, and whether the crystal can be so doped or so heated isn't calculated."], "caution": "Some of these results are doubtful; see the notes after them.", "values": {"net_doping_per_cm3": [1e+18, 1e+19, 1e+20, 1e+21], "seebeck_coefficient_microvolt_per_K": {"300 K": [-304, -143, -43, null], "600 K": [-133, -183, -84, null], "900 K": [-100, -124, -117, null]}, "seebeck_coefficient_with_scattering_by_density_of_states_microvolt_per_K": {"300 K": [-258, -95, -15, null], "600 K": [-203, -152, -36, null], "900 K": [-152, -140, -59, null]}, "conductivity_over_relaxation_time_1e18_per_ohm_m_s": {"300 K": [0.11, 0.95, 7.2, null], "600 K": [0.58, 1.0, 7.0, null], "900 K": [1.9, 2.1, 6.7, null]}, "undoped_seebeck_coefficient_microvolt_per_K": {"300 K": -195, "600 K": -115, "900 K": -96}, "undoped_seebeck_coefficient_with_scattering_by_density_of_states_microvolt_per_K": {"300 K": -370, "600 K": -208, "900 K": -154}, "undoped_conductivity_over_relaxation_time_1e18_per_ohm_m_s": {"300 K": 0.027, "600 K": 0.55, "900 K": 1.9}, "undoped_carriers_of_each_sign_per_cm3": {"300 K": 2.1e+17, "600 K": 4.9e+18, "900 K": 2e+19}, "fermi_level_above_the_conduction_band_bottom_eV": {"300 K": [-0.03, 0.05, 0.25, null], "600 K": [-0.03, 0.02, 0.23, null], "900 K": [0.02, 0.04, 0.21, null]}, "conductivity_mass_in_electron_masses": {"300 K": [0.28, 0.3, 0.39, null], "600 K": [0.32, 0.33, 0.41, null], "900 K": [0.37, 0.38, 0.43, null]}, "seebeck_mass_in_electron_masses": {"300 K": [0.26, 0.26, 0.31, null], "600 K": [0.28, 0.28, 0.32, null], "900 K": [0.3, 0.3, 0.33, null]}, "highest_power_factor_over_relaxation_time_1e10_W_per_m_K2_s": {"300 K": 1.9, "600 K": 5.3, "900 K": 9.2}, "doping_at_that_power_factor_per_cm3": {"300 K": 1e+19, "600 K": 5e+19, "900 K": 1e+20}, "seebeck_coefficient_at_that_power_factor_microvolt_per_K": {"300 K": -135, "600 K": -121, "900 K": -110}, "gap_of_these_bands_eV": 0.21}, "structure": {"cell": {"a": 11.613}, "sites": [["Cs", "8c", 0.25, 0.25, 0.25], ["Sn", "4a", 0, 0, 0], ["I", "24e", 0.2474, 0, 0]], "relaxed_in": "r²SCAN+rVV10", "starting_structure": "a measured one from the Crystallography Open Database"}, "ground_state": {"method": "r²SCAN+rVV10", "program": "dft", "energy_above_hull_meV_per_atom": 0, "magnetic_order": "none"}, "notes_on_the_results": {"notes": ["The undoped crystal's own electrons and holes change the coefficient by 10 μV/K or more up to 10¹⁸ per cm³ at 300 K, up to 10¹⁹ at 600 K and up to 10¹⁹ at 900 K, and the second set's often at heavier doping and lower temperature too. Those values hang on the gap, and on giving electrons and holes the same relaxation time. r²SCAN usually makes a gap too narrow. HSE06 gives these bands a gap of 0.64 eV.", "The bands have a gap of 0.21 eV, against a gap of 0.29 eV without spin–orbit coupling.", "Within 0.3 eV of their bottom, the conduction bands have minima at Γ (one valley).", "A null Seebeck coefficient at one doping is where the Fermi level would lie over 0.5 eV beyond the gap, which wasn't calculated.", "The remaining notes are on the crystal's structure and ground state.", "In r²SCAN+rVV10, a gap as narrow as this crystal's is often half the real one, or less."]}, "run_times": {"this_property": ["r²SCAN single point, 2 runs (9 atoms): 6 s (3×3×3 k-mesh) and 17 s (5×5×5 k-mesh) on 4 vCPUs (Intel Xeon).", "r²SCAN single point with band energies, 2 runs (9 atoms, 4×4×4 k-mesh): 7 s (bands at 2 k-points) and 14 s (bands at 32 k-points) on 4 vCPUs (Intel Xeon).", "r²SCAN+SOC single point with band energies, 3 runs (9 atoms, 4×4×4 k-mesh): from 10 s (bands at 38 k-points) to 13 s (bands at 7 k-points) on 16 vCPUs, summing to 35 s.", "BoltzTraP2, band interpolation and Boltzmann transport (9 atoms, 9 bands, 31 irreducible k-points): 2 s on 4 vCPUs (AMD EPYC).", "BoltzTraP2, band interpolation and search for valleys (9 atoms, 9 bands, 31 irreducible k-points): 2 s on 4 vCPUs (AMD EPYC).", "Together these used 13 vCPU-minutes."]}}